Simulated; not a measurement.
{"film": "amorphous In–Ga–Zn oxide (In:Ga:Zn = 1:2:1)", "defect": "an oxygen vacancy", "method": "Plane-wave PAW DFT in VASP 6.6.1, with the potentials In_d, Ga_d_GW, Zn, O and H, at 450 eV, in a periodic amorphous cell of about 72 metal atoms, made self-consistent at the one k-point (¼, ¼, ¼). Each run begins with a rough one in PBEsol, which in a charged cell gives a BRMIX warning, as it starts from neutral atoms. Every run is a single point at a structure that r²SCAN relaxed in our DFT code, in a cell that a learned potential had quenched. A defect's structure is a minimum from a search about one site. It needn't be the lowest there, nor its charge the stable one. The cell has one defect for about 100 O, and a uniform background cancels any charge. Its O are matched to the perfect film's by the least movement, which also names any vacant site, and a distance from the defect is from the nearest of that site and its H. r²SCAN and LAK are meta-GGAs, and HSE06 is a screened hybrid. A shift is a core electron's binding energy, as XPS sees it, less its element's mean in the perfect cell. An initial-state shift has no hole, and is that of the depth of r²SCAN's 1s level, for the metals too. A shift with the hole comes from the cost in total energy of taking an electron from one atom's O 1s, In 3d, Ga 2p or Zn 2p shell and out of the cell, while the valence electrons relax, without spin, and the atoms and the other core electrons are held. That cost less the 1s level's depth is set against its mean over eight O, or two atoms of that metal, drawn at random from the perfect cell, and the difference is added to the initial-state shift. A defect's cell is aligned with the perfect one on the levels of the half of the atoms that lie furthest from the defect. The atoms described are any hydroxyl's O, the nearest metal to any H on metal and, where electrons are trapped, the nearby metal or pair of metals whose spheres gain most s electrons in r²SCAN. Beside an H, those must also match the metals that hold the electrons in our DFT code. If that leaves no O or no metal, the most changed one is added, which is that within 4 Å whose 1s level the defect moves most, up or down. In, Ga and Zn count as bonded to O within 2.65, 2.35 and 2.5 Å, and to H within 2.45, 2.2 and 2.25, and H to O within 1.3.", "film's_making": "The film is modelled by 8 cubic, periodic and stoichiometric cells of 171 atoms, with no surface and no hydrogen of their own. A learned potential cooled each from a melt, at 10 K/ps from 1,900 to 700 K, at no pressure. r²SCAN relaxed the cells to zero pressure, though a cube keeps a shear stress of about 1 GPa, and aged them: it put a vacancy (neutral, and +2) or a proton at each O, or a hydride beside each metal atom, relaxed, undid that and relaxed again, and kept any form that was over 0.04 eV lower with no O–O or metal–metal bond. A wider search can still find lower ones. A sputtered or ALD film isn't made so, and its structure may differ.", "known_errors": "An initial-state shift can have the wrong sign beside a defect: in our first 450 or so defects, r²SCAN's hole added 0.4 to 1.0 eV at a hydroxyl, and took 0.3 to 1.0 eV from a metal with trapped electrons, 0.2 ± 0.1 from a hydride's metal and 0.1 ± 0.2 from an O beside a vacancy. Beside a charged defect that was alone, with no free carriers, the shifts would be roughly 0.2 eV higher for each positive charge and lower for each negative one, which can be 100% of them, and that isn't added. The few drawn atoms leave the zero of the shifts with a hole unsure by about 0.04 eV, or 8% of a shift of 0.5 eV. In five defects' cells, a cutoff of 600 eV or four k-points moved r²SCAN's shifts by at most 0.01 eV, or 2% of their mean size. Between gases, such shifts were within about 5% of those of PySCF with all electrons, though each metal had only two or three gases. No larger cell was tried, and no second code has repeated a film.", "lab_check": "Against hydroxyls' measured O 1s shifts in eight crystalline hydroxides and oxyhydroxides, r²SCAN's were 14% (0.16 eV) off on average, mostly too small, which passes our bar of 25%. LAK's and HSE06's were 12% off. In amorphous InGaZnO₄, ZnGa₂O₄ and ZnAl₂O₄, seven separations of O 1s from a metal's line, less the same in that metal's own oxide, were 92% (0.23 eV) off in r²SCAN, which misses that bar, though the sources themselves scatter by 0.1 to 0.3 eV. The shifts of metal–metal bonds in GaSe and InSe had the right sign and were 33% too small, but are too few for a test. No shift at a vacancy or a hydride was checked.", "series": "XPS shifts: oxygen vacancies in amorphous In–Ga–Zn oxide (In:Ga:Zn = 1:2:1)", "cell": {"name": "cell 1, site 118", "atoms_with_no_defect": "In18 Ga36 Zn18 O99", "side_Å": 12.86, "film's_density_g/cm³": 5.66}, "charge": "+2", "metals_about_the_vacant_site_in_the_perfect_film": "InGa2Zn", "atoms_within_4_Å_of_the_defect_or_described_below,_by_their_numbers_in_this_cell,_xyz_in_Å": "the vacant site: 0.00 0.00 0.00; Ga 35: -1.78 -0.60 1.44; O 159: -0.33 -0.14 2.46; Zn 70: 1.30 1.01 1.86; In 10: -1.52 1.27 -1.56; O 144: -2.50 0.51 0.14; O 86: 1.42 -2.34 0.71; Ga 32: 1.71 -2.01 -1.05; O 161: 0.37 1.37 -2.47; O 88: 0.32 -1.84 -2.20; O 154: -1.54 -2.33 0.88; O 136: 1.66 2.54 0.00; O 87: -1.26 2.94 -0.32; O 96: 2.94 -0.63 -1.17; O 134: -1.76 -0.56 -2.78; O 122: 0.47 2.70 2.23; Ga 19: -0.02 -3.31 1.33; Ga 18: 1.71 2.57 -1.81; O 145: 2.93 0.12 2.13; Ga 29: 0.18 3.60 0.59; In 7: 0.16 -0.41 -3.77; Ga 26: -1.28 -2.89 -2.21; Zn 65: -2.84 2.58 0.70; Zn 67: 3.11 -1.73 1.61", "atoms": [{"line": "O 1s of atom 159", "is": "the most changed O within 4 Å", "neighbours_(and_how_many_O_each_metal_has)": "Ga at 1.83 Å (4 O), Ga at 1.90 Å (4 O), Zn at 2.08 Å (4 O)", "from_the_defect_Å": 2.48, "in_the_perfect_film": "Ga at 1.84 Å (5 O), Ga at 1.85 Å (4 O), Zn at 2.16 Å (5 O), Zn at 2.44 Å (5 O)", "moved_from_there_Å": 0.22, "initial-state_shift_in_r²SCAN_eV": 0.45, "of_which_the_change_from_the_perfect_film_eV": 0.59, "shift_with_the_hole_eV": {"r²SCAN": 0.45, "LAK": 0.45, "HSE06": 0.46}}, {"line": "Zn 2p of atom 70", "is": "the most changed metal within 4 Å", "neighbours": "O at 1.87, 1.92, 2.08 and 2.44 Å; nearest metal Ga at 3.10 Å", "from_the_defect_Å": 2.49, "in_the_perfect_film": "O at 1.95, 2.00, 2.07, 2.16 and 2.33 Å; nearest metal Ga at 3.00 Å", "moved_from_there_Å": 0.42, "initial-state_shift_in_r²SCAN_eV": 0.75, "of_which_the_change_from_the_perfect_film_eV": 0.87, "shift_with_the_hole_eV": {"r²SCAN": 0.7, "LAK": 0.7, "HSE06": 0.76}}], "other_atoms_within_4_Å": {"columns": "the atom (and its neighbours), its distance from the defect in Å, its initial-state shift in r²SCAN, and the change in that from the perfect film, in eV", "rows": ["Ga 35 (4 O, was 5 O) 2.36 0.16 0.35", "In 10 (5 O, was 6 O) 2.52 0.19 0.37", "O 144 (InGaZn2) 2.56 0.58 0.47", "O 86 (Ga2Zn) 2.83 0.24 0.14", "Ga 32 (4 O) 2.84 -0.06 0.03", "O 161 (In3Ga) 2.85 0.33 0.15", "O 88 (InGa2, was InGa2Zn) 2.88 0.02 -0.13", "O 154 (Ga2Zn) 2.93 0.31 0.24", "O 136 (Ga2Zn2) 3.03 0.16 0.15", "O 87 (InGaZn) 3.22 -0.21 0.24", "O 96 (Ga3) 3.22 -0.04 -0.16", "O 134 (In2Ga, was In2Ga2) 3.34 0.01 -0.18", "O 122 (GaZn3) 3.53 0.03 0.29", "Ga 19 (4 O) 3.57 -0.09 0.08", "Ga 18 (4 O) 3.58 -0.08 0.03", "O 145 (GaZn2) 3.62 0.09 0.20", "Ga 29 (4 O) 3.65 -0.15 0.15", "In 7 (6 O) 3.80 -0.74 -0.12", "Ga 26 (4 O, was 5 O) 3.85 -0.01 0.02", "Zn 65 (4 O) 3.90 0.37 0.22", "Zn 67 (4 O) 3.90 0.07 0.03"]}, "initial-state_shifts_in_r²SCAN_of_the_cell's_98_O": {"mean_change_from_the_perfect_film_of_the_12_within_4_Å_eV": 0.17, "greatest_eV": {"here": 0.9, "at_the_same_sites_in_the_perfect_film": 0.74}, "number_over_+0.8_eV": {"here": 2, "at_the_same_sites_in_the_perfect_film": 0}}, "rough_addition_to_the_shifts_beside_the_defect_if_it_were_alone,_with_no_background_or_free_carriers,_as_a_point_charge_in_the_film's_calculated_static_permittivity_eV": 0.42, "mean_seconds_for_one_hole_on_16_vCPUs,_with_the_last_two_starting_from_r²SCAN's_orbitals": {"the start in PBEsol": 190, "r²SCAN": 316, "LAK": 376, "HSE06": 2080}, "run_times": ["r²SCAN ground state, with core levels and field gradients, in VASP, 2 runs (170 to 171 atoms): 694 to 993 s each on 16 vCPUs (AMD EPYC).", "single points with a core hole in r²SCAN, then LAK, then HSE06, in VASP, 2 runs (170 atoms): 2,628 to 3,302 s each on 16 vCPUs (AMD EPYC, Intel Xeon).", "LAK ground state, with core levels and field gradients, in VASP (170 atoms): 1,500 s on 16 vCPUs (AMD EPYC).", "HSE06 ground state, with core levels and field gradients, in VASP (170 atoms): 2,697 s on 16 vCPUs (AMD EPYC)."]}